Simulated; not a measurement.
{"step": "SiCl4* → SiCl3* + Cl*", "covered_by": "Cl*, 12 in the cell, or 7.9 a nm²", "face": "TaSi₂(10-12)", "about": "Part of a network of reactions for the thermal atomic layer deposition of TaSi2 on itself. The slab was cut from the crystal at rev-vdW-DF2's lattice (a = 4.800, c = 6.586 Å), and is 7.6 Å thick, with its lowest 52% of atoms held and Si outermost. In rev-vdW-DF2 it had the lowest surface energy of 24 endings of 6 low-index faces that aren't polar, each in its smallest cell, at chemical potentials midway between those of the film's equilibria with its two neighbouring solids. In rev-vdW-DF2's tests of this slab with Cl, CO and an adatom, a finer k-mesh than the energies' moved an energy of adsorption by up to 0.009 eV (0.6%), a wider cell (where the site was the same) by 0.01 eV (0.7%), and more held layers by 0.06 eV (3.8%), where the percentages are of those energies' mean size.", "method": "Plane-wave PAW DFT in our DFT code. rev-vdW-DF2 made the structures and vibrations, from starts that learned potentials proposed, and r²SCAN+rVV10, optB88-vdW and RPBE are single points on those structures. optB88-vdW is close kin to rev-vdW-DF2, so their agreement shows little. RPBE has no dispersion, so it binds large fragments too weakly, to the slab and to each other. A star marks what is adsorbed. Energies are electronic, with no zero-point energy unless they say so. PET-MAD ran with D3 dispersion. The slab is Ta27Si60, with its lowest 45 atoms held, in a cell of 1.53 nm² by 27.5 Å, with a dipole correction. Its k-mesh is 2×2 shifted for structures and 3×3 shifted for energies, which are extrapolated from a Gaussian smearing of 0.2 eV. Each energy had a search for lower electronic states. rev-vdW-DF2's also tested for a magnet, and the other methods have spin only where it found one. In a bond or a structure the slab's atoms are marked (s) and the layer's (l), and z is from the slab's highest atom under the layer alone. Atoms count as bonded within 1.22 times the sum of their covalent radii plus 0.1 Å, and hollows of different stacking aren't told apart. Wavenumbers are with the slab held still, so by the reduced mass the stretch of a bond to one of its atoms is too low, by up to about half where that atom is much the lighter. The layer is held still too, so the stretch of a heavy atom's bond to one of its light atoms can be several times too low. The layer's copies are spectators, and whatever the equation names is added to them. Every structure has that same count, which stay whole on the slab but are arranged anew, and its energy is taken against the layer alone, as its own search arranged it, which needn't be the lowest way. What is added can squeeze the spectators into the rest of a small cell, which can cost more than on a wide face at this coverage. Only a metal atom that is added, bare or in a complex, may bond to spectators, and not if one of its ligands is their like. Any other bond to one counts as another species, and so as another step. Whether such a layer would form, or last at a process's temperature, isn't tested here. Each reactant and product is at its lowest found, in a cell of its own with the whole layer. But SiCl4* was sought by landing the free molecule, so a lower form may lie behind a barrier. A path may pass through such a form, and the values still count from the given one.", "the_layer_alone_in_rev-vdW-DF2": {"copies_by_their_bonds": {"Cl to 1 Si and 1 Ta": 6, "Cl to 1 Si": 5, "Cl to 2 Ta": 1}, "it_rebuilds_the_face": "It moves atoms of the slab by up to about 1.3 Å."}, "search": "The learned potential PET-MAD began 18 scans and 40 guesses with the bonds half made, tried tops in 112 further arrangements of the spectators, and refined the lowest. DFT tried 1 of its lowest paths, and a lower one may exist. Moves between sites, of the spectators too, are taken to be faster than the step.", "known_errors": ["Against 15 barriers of small molecules on Ru, Rh, Ir and NiAl, derived from measurements (three are those of functionals that match molecular beams, one of them RPBE), the mean absolute error was 0.41 eV (46% of the mean size) in rev-vdW-DF2, 0.50 (55%) in r²SCAN+rVV10, 0.35 (39%) in optB88-vdW and 0.16 (18%) in RPBE. On average rev-vdW-DF2 put the 7 from the gas 0.56 eV (77%) too low, the 5 splittings on the surface 0.29 eV (31%) too low and the 3 recombinations 0.28 eV (22%) too high. In rev-vdW-DF2, 29 differences between them of over 0.2 eV (0.87 on average) were 58% off, and 86% had the right sign. So rev-vdW-DF2 missed our pass mark (0.2 eV and 25%, with differences under 50% off and 85% right in sign). RPBE met it. Trends between faces are barely tested. No measured case had a halogen, a precursor or a large ligand, or was on Mo or a silicide.", "That check is of clean faces. Among spectators only two values were checked, water's binding among O on Ru and CO's barrier to burning among O on Rh (with 0.44 of a layer, against the measured 0.5), and the mean absolute error was 0.18 eV (20% of the mean size) in rev-vdW-DF2, 0.33 (37%) in r²SCAN+rVV10, 0.18 (21%) in optB88-vdW and 0.27 (30%) in RPBE. These are too few for a pass.", "A lower arrangement may exist. A fragment that is no step's reactant has seldom had such a start.", "Of 161 random states and tops on covered faces, a search twice as long from another seed found one lower by over 0.1 eV for 29 (18%), by 1.12 eV at most, and only a higher one for 25. It found one for 1 of the 2 that had none.", "In 14 random cases with no spin in the narrower cells, VASP's r²SCAN+rVV10 gave the saddles' heights over their two ends within 0.008 eV of this program's on average (1.0% of their mean size), and 0.04 eV at worst."], "outcome": "The top is a saddle that was converged on DFT's forces, with a negative curvature along its mode. DFT relaxations from its two sides gave the structures before and after it. Those could stop at 0.05 eV/Å, so either may be a shelf and no true minimum. It's the highest point of a path of several stages, not all of which DFT followed.", "top_above_the_reactants_eV": {"covered": {"r²SCAN+rVV10": 2.5, "optB88-vdW": 2.18, "RPBE": 3.22}, "clean": {"rev-vdW-DF2": 0.49, "r²SCAN+rVV10": 0.58, "optB88-vdW": 0.54, "RPBE": 0.78}}, "top_above_the_free_molecule_eV": {"covered": {"r²SCAN+rVV10": 2.11, "optB88-vdW": 1.67, "RPBE": 3.43, "signs": "agree"}, "clean": {"rev-vdW-DF2": 0.08, "r²SCAN+rVV10": 0.16, "optB88-vdW": 0.02, "RPBE": 1.01}}, "rise_of_the_top_from_the_clean_face_eV": {"r²SCAN+rVV10": 1.96, "optB88-vdW": 1.65, "RPBE": 2.42, "signs": "agree"}, "rates": {"about": "By transition-state theory, at kT/h over the highest in free energy of the top and the two sides, with no tunnelling, diffusion or count of equivalent paths. Where two fragments meet, a constant is per site, and is to be multiplied by both coverages. The adsorbate's atoms vibrate harmonically on a rigid slab, with imaginary modes and those under 50 cm⁻¹ raised to that, which understates the entropy of what is loosely bound. They leave out the layer's own vibrations and the entropy of its arrangements. The products apart have no energy here, so no rise to them is counted.", "°C": [200, 300, 400], "forward": {"rev-vdW-DF2_zero_point_change_to_the_top_eV": -0.02, "rev-vdW-DF2_prefactor_over_the_top_at_300_°C_per_s": "4.9e+11", "log10_rate_constant_per_s": {"rev-vdW-DF2": [-11.1, -7.1, -4.3], "r²SCAN+rVV10": [-14.7, -10.1, -6.9], "optB88-vdW": [-11.3, -7.3, -4.5], "RPBE": [-22.5, -16.5, -12.3], "range": [11.4, 9.4, 8.0], "range_without_RPBE": [3.6, 3.0, 2.6]}}, "from_the_gas": {"about": "Of an ideal gas that is trapped at every collision, and then either leaves or takes this step, on 15 sites a nm². It assumes a free way to where the path begins, which may be a ready hole in the layer, so the real chance may be orders of magnitude lower.", "collisions_per_site_and_s_at_10_Pa": [6200.0, 5600.0, 5200.0], "log10_chance_per_collision_if_the_way_in_is_free": {"rev-vdW-DF2": [-23.5, -20.0, -17.5], "r²SCAN+rVV10": [-27.0, -22.9, -19.9], "optB88-vdW": [-22.3, -19.0, -16.6], "RPBE": [-41.0, -34.4, -29.8], "range": [18.7, 15.4, 13.2], "range_without_RPBE": [4.7, 3.9, 3.3]}}}, "in_rev-vdW-DF2": {"apart": {"SiCl4*": "it lies clear of the slab", "Cl*": "Cl to 2 Ta"}, "along_the_path": {"before": {"eV_against_the_top_on_the_structures_mesh": -0.7, "parting_Si2–Cl5_Å": 2.04, "bonded": "it lies clear of the slab"}, "top": {"eV_against_the_top_on_the_structures_mesh": 0.0, "parting_Si2–Cl5_Å": 2.24, "bonded": "Cl to 1 Ta"}, "after": {"eV_against_the_top_on_the_structures_mesh": -0.22, "parting_Si2–Cl5_Å": 2.9, "bonded": "Si to 1 Si; Cl to 1 Ta"}}, "at_the_top": {"bonds_to_the_slab_Å": {"Cl5–Ta(s)": [2.59]}, "own_bonds_Å": {"Cl1–Si2": 2.08, "Si2–Cl3": 2.06, "Si2–Cl4": 2.05, "Si2–Cl5": 2.24}, "bader_charge_e": -0.25, "bader_charges_e": {"Cl1": -0.7, "Si2": 2.52, "Cl3": -0.7, "Cl4": -0.71, "Cl5": -0.67}, "work_function_eV": {"the_layer_alone": 5.36, "with_it": 5.71}, "wavenumbers_cm-1": "74i 38 52 72 78 105 137 150 178 204 255 281 440 502 562", "to_the_nearest_spectators_Å": ["Cl4–Cl(l) 3.17", "Cl3–Cl(l) 3.29", "Cl5–Cl(l) 3.30"]}}, "notes": ["In RPBE the reactant lies above the free molecule at this structure, so barriers and rates from that state mean little there."], "doubts": ["Some of these results are doubtful; see the notes after them."], "notes_on_the_results": {"doubts": ["SiCl4*, with the layer, moves an atom of the slab by about 1.28 Å, so it doesn't simply lie on the face as that was cut.", "Cl*, with the layer, moves an atom of the slab by about 1.5 Å, so it doesn't simply lie on the face as that was cut.", "The top, with the layer, moves an atom of the slab by about 1.35 Å, so it doesn't simply lie on the face as that was cut."]}, "run_times": ["a search for a fragment's layers with the learned potential PET-MAD (108 atoms): 3,490 s on 16 vCPUs (AMD EPYC).", "anneals by molecular dynamics, and relaxations with a learned potential, and not DFT (99 atoms): 97 s on one shared H100.", "relaxations with a learned potential, and not DFT (99 atoms): 2 s on one shared H100.", "rev-vdW-DF2 relaxation of a slab in our DFT code, 5 runs (99 atoms): 101 to 398 s each on 16 vCPUs (AMD EPYC, Intel Xeon).", "rev-vdW-DF2 single point on a slab in our DFT code, with a search for lower electronic states, 4 runs (99 to 104 atoms): 120 to 367 s each on 16 vCPUs (AMD EPYC, Intel Xeon).", "a search for a fragment's poses with the learned potential PET-MAD (92 atoms): 596 s on 16 vCPUs (AMD EPYC).", "a search for a step's saddles with the learned potential PET-MAD, 2 runs (92 to 104 atoms): 1,840 to 2,554 s each on 16 vCPUs (AMD EPYC).", "a search for a fragment's poses among spectators with the learned potential PET-MAD (104 atoms): 877 s on 16 vCPUs (AMD EPYC).", "rev-vdW-DF2 search for a saddle and its ends in our DFT code, with the learned potential PET-MAD choosing the steps (104 atoms): 6,663 s on 16 vCPUs (Intel Xeon).", "r²SCAN+rVV10 single point on a slab in our DFT code, with a search for lower electronic states, 2 runs (99 to 104 atoms): 367 to 391 s each on 16 vCPUs (Intel Xeon).", "optB88-vdW single point on a slab in our DFT code, with a search for lower electronic states, 2 runs (99 to 104 atoms): 69 to 103 s each on 16 vCPUs (AMD EPYC, Intel Xeon).", "RPBE single point on a slab in our DFT code, with a search for lower electronic states, 2 runs (99 to 104 atoms): 58 to 88 s each on 16 vCPUs (AMD EPYC, Intel Xeon).", "rev-vdW-DF2 force constants of an adsorbate by finite differences in our DFT code (104 atoms): 1,291 s on 16 vCPUs (Intel Xeon)."]}